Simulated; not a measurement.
{"formula": "Sc2Ni6Si", "space_group": "C2/m", "property": "Bader charges", "method": {"name": "r²SCAN, with Bader's analysis of the density", "program": "our DFT code", "known_error": "In our tests on over 100 crystals, our DFT code's and VASP's mean charges of an element differed by 0.01 e in the median, and by about 0.3 e at most, in perchlorates, where our DFT code's match a calculation with all the electrons."}, "notes": ["Sites are numbered by element in the order of the structure's list, and are given only where an element's atoms differ by 0.05 e or more.", "A Bader charge is not an oxidation state: in a salt it's usually smaller, and in an alloy it also counts how the atoms share the space.", "Our own script averages the atoms' charges, and gives any maximum of the density on a bond between two like atoms of a non-metal or metalloid to those atoms.", "Electrons between the atoms, as in an electride, count as an atom's unless the density has a maximum there."], "structure": {"cell": {"a": 8.546, "b": 5.029, "c": 5.528, "beta": 103.28}, "sites": [["Sc", "4i", 0.3532, 0, 0.1469], ["Ni", "4i", 0.1234, 0, 0.6849], ["Ni", "8j", 0.1314, 0.2597, 0.3263], ["Si", "2a", 0, 0, 0]], "relaxed_in": "r²SCAN", "starting_structure": "a calculated one from the Alexandria database"}, "values": {"mean_charges_e": {"Sc": 1.6, "Ni": -0.57, "Si": 0.2}, "charges_of_unlike_sites_e": {"Ni1": -0.6, "Ni2": -0.55}, "mean_basin_volumes_Å3": {"Sc": 10.3, "Ni": 13.7, "Si": 12.6}}, "ground_state": {"method": "r²SCAN", "program": "our DFT code", "energy_above_hull_meV_per_atom": 37, "magnetic_order": "none"}, "run_times": {"this_property": ["Our DFT code, r²SCAN single point with Bader charges (9 atoms, 756 k-points): 19 s on 16 vCPUs (AMD EPYC)."]}}